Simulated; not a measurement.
{"formula": "Au13In2", "space_group": "P-1", "property": "plasma frequency and Fermi velocity", "method": {"name": "r²SCAN", "program": "The DFT code and BoltzTraP2 26.3.1", "known_error": "In our tests on 28 metals, its plasma frequencies missed the measured ones by 13% in the median and were mostly too high, most of all in the magnets Fe and FeSn, at 1.7 and 2.6 times the measured."}, "notes": ["BoltzTraP2 interpolated the bands from 8582 irreducible k-points. The sums over the Fermi surface are at 300 K, without spin–orbit coupling. The plasma frequency is Drude's, unscreened. All electrons are taken to have one mean free path λ, which isn't calculated. Correlations that make electrons heavier are left out."], "values": {"plasma_frequency_eV": 5.88, "rms_fermi_velocity_1e5_m_per_s": 9.28, "resistivity_times_mean_free_path_1e-16_ohm_m2": 14.1, "lowest_plasma_frequency_eV": 5.13, "highest_plasma_frequency_eV": 6.5, "resistivity_times_mean_free_path_along_best_axis_1e-16_ohm_m2": 12.0, "resistivity_times_mean_free_path_along_worst_axis_1e-16_ohm_m2": 17.7}, "structure": {"cell": {"a": 5.682, "b": 7.19, "c": 7.902, "alpha": 63.27, "beta": 87.44, "gamma": 78.49}, "sites": [["Au", "1a", 0, 0, 0], ["Au", "2i", 0.0062, 0.4292, 0.7738], ["Au", "2i", 0.1553, 0.7817, 0.785], ["Au", "2i", 0.2781, 0.1429, 0.4485], ["Au", "2i", 0.349, 0.3419, 0.0606], ["Au", "2i", 0.4189, 0.0846, 0.809], ["Au", "2i", 0.4965, 0.5032, 0.3152], ["In", "2i", 0.1637, 0.7996, 0.3929]], "relaxed_in": "r²SCAN", "starting_structure": "a calculated one from the Alexandria database"}, "ground_state": {"method": "r²SCAN", "program": "dft", "energy_above_hull_meV_per_atom": 33, "magnetic_order": "none"}, "notes_on_the_results": {"notes": ["The plasma frequency is 6.50 eV at 15° from the normal to the ac plane, 5.93 at 23° from [101] and 5.13 at 15° from [10−1], with a root mean square of 5.88. On their own k-mesh, these sums have 0.29 states per eV and atom at the Fermi level.", "The resistivity times λ is 12.0 × 10⁻¹⁶ Ω m² at 13° from the normal to the ac plane, 13.6 at 24° from [101] and 17.7 at 14° from [10−1], with a harmonic mean of 14.1."]}, "run_times": {"this_property": ["r²SCAN single point with band energies, 27 runs (15 atoms, 175 k-points): from 23 s (bands at 141 k-points) to 2.1 min (bands at 613 k-points) on 16 vCPUs, summing to 33 min.", "BoltzTraP2, band interpolation and Boltzmann transport, 4 runs (15 atoms): from 8 s (6 bands, 141 irreducible k-points) to 65 s (8 bands, 3,106 irreducible k-points) on 4 vCPUs (AMD EPYC), summing to 99 s.", "BoltzTraP2, band interpolation and Boltzmann transport (15 atoms, 8 bands, 8,582 irreducible k-points): 1.9 min on 32 vCPUs (AMD EPYC).", "Together these used 10 vCPU-hours."]}}